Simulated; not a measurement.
{"material": "amorphous Ba₀.₇Sc₀.₃O₁.₁₅ on GaAs", "family": "amorphous insulators on silicon, germanium and other cubic channels", "design": {"channel": "GaAs", "host": "Ba", "guest": "Sc", "share": 0.3, "nitrogen": 0}, "what": "one periodic stack of amorphous Ba₀.₇Sc₀.₃O₁.₁₅ and GaAs(001), with two interfaces", "formula": "Ba38Ga48Sc16As40O74", "method": "A stack is periodic, with two abrupt interfaces on GaAs(001), and has no native oxide, interlayer, hydrogen or fixed charge. Both of the channel's faces end in Ga. The insulator has just enough extra anions to take the electrons of the faces' cut bonds. The insulator was melted and quenched between the faces by the learned potential PET-MAD, with every mass set to 25 u, under restraints that keep the channel whole, its back bonds free of anions, the anions apart and the film unpolarised. Then r²SCAN relaxed it for up to about eight steps at one k-point, with the channel's inner planes held, and lined up the two sides by the potentials at their atoms. The insulator's edges are medians over 6 cells of the glass alone, which PET-MAD quenched and r²SCAN relaxed. They are from PBE0 with 1/ε∞ of exact exchange, in one snapshot of PET-MAD's zero-point and 300 K vibrations. The channel's edges are HSE06's at r²SCAN's lattice, with the valence edge raised as spin–orbit coupling raises r²SCAN's. The code is our DFT code, but for the channel's lattice and spin–orbit shift and the glass's ε∞, which are VASP's.", "check_against_measurements": {"summary": "This method failed its check, against internal photoemission from one group on 12 channels and photoemission from seven groups on silicon. Between channels, a change in the insulator's conduction edge over the channel's valence edge was 0.68 eV off (root mean square), where 0.5 was allowed and predicting no change gives 0.70. A change of insulator was 0.69 eV off for electrons, against 0.64, and 0.87 for holes, against 0.92. Without silica, both were about twice as far off as predicting no change. Against internal photoemission, the conduction edges of insulators other than silica lay 0.5 eV too low on silicon, on average, and 0.5 eV too high on germanium. Barriers for holes were 0.7 eV too high on average, and Al₂O₃'s and HfO₂'s on silicon 0.9 to 2.3 eV too high. Nine of the alloy channels weren't compared, SiGe among them. The channel's gap, which the barrier for electrons subtracts, is unchecked, as are the density, the permittivity and the bonds.", "properties": {}}, "caveats": ["The potential feels no long-range field, and it sets where the ions near the interface end up, and so the interface's dipole. Melting eight pairs again in r²SCAN moved their mean barriers by up to 0.7 eV, and the standard errors leave that out.", "A stack has a gap if r²SCAN gives it over 0.3 eV at its one k-point. The others are averaged in, and the mean is unsound if they are the majority.", "By our own rule, a cell is partly crystallised if its cations' strongest Bragg peak is over half a perfect crystal's. Glassy ones have 0.15 to 0.4 of it, and some lie between.", "The hybrid's gaps of these glasses can miss those of real films by about 2 eV either way. Silica's is 9.9 eV against a measured 8.9 (Afanas'ev and Stesmans, 2000)."], "this_stack": {"electron_barrier_ev": 1.949, "hole_barrier_ev": 1.281, "r2scan_gap_at_one_k_point_ev": 0.058}, "mean_of_all_stacks": {"electron_barrier_ev": 1.27, "hole_barrier_ev": 1.96, "percent_with_a_gap": 90.0}, "partly_crystallised": false, "strongest_bragg_peak_of_the_cations": 0.2, "mean_atom_of_the_channel_faces": {"bonds_to_insulator_anions": 1.75, "bonds_to_insulator_cations": 0.0, "bonds_along_the_face": 0.125, "share_with_under_four_bonds": 0.125}, "largest_force_left_ev_angstrom": 0.155, "quench_ps": 13.8, "structure_from_learned_potential": {"lattice_angstrom": [[11.336, 0.0, 0.0], [0.0, 11.336, 0.0], [0.0, 0.0, 36.603]], "sites_fractional": [["Ga", 0.9747, 0.9959, 0.3869], ["Ga", 0.2612, 0.2743, 0.3906], ["Ga", 0.0622, 0.5425, 0.3871], ["Ga", 0.2199, 0.6998, 0.3903], ["Ga", 0.5249, 0.0159, 0.3866], ["Ga", 0.7381, 0.2281, 0.3894], ["Ga", 0.4682, 0.4803, 0.3894], ["Ga", 0.7643, 0.7792, 0.3816], ["As", 0.1309, 0.3794, 0.3475], ["As", 0.3755, 0.1292, 0.3519], ["As", 0.1294, 0.8761, 0.3542], ["As", 0.3722, 0.6219, 0.3476], ["As", 0.6238, 0.3749, 0.3523], ["As", 0.8728, 0.1302, 0.346], ["As", 0.624, 0.8819, 0.3437], ["As", 0.881, 0.6228, 0.3513], ["Ga", 0.0032, 0.2543, 0.3097], ["Ga", 0.2514, 0.9999, 0.3129], ["Ga", 0.0029, 0.755, 0.3124], ["Ga", 0.2521, 0.4999, 0.3082], ["Ga", 0.4999, 0.2507, 0.3117], ["Ga", 0.7529, 0.0039, 0.3075], ["Ga", 0.4979, 0.7483, 0.3093], ["Ga", 0.7511, 0.4996, 0.3121], ["As", 0.125, 0.125, 0.271], ["As", 0.375, 0.375, 0.271], ["As", 0.125, 0.625, 0.271], ["As", 0.375, 0.875, 0.271], ["As", 0.625, 0.125, 0.271], ["As", 0.875, 0.375, 0.271], ["As", 0.625, 0.625, 0.271], ["As", 0.875, 0.875, 0.271], ["Ga", 0.0, 0.0, 0.2323], ["Ga", 0.25, 0.25, 0.2323], ["Ga", 0.0, 0.5, 0.2323], ["Ga", 0.25, 0.75, 0.2323], ["Ga", 0.5, 0.0, 0.2323], ["Ga", 0.75, 0.25, 0.2323], ["Ga", 0.5, 0.5, 0.2323], ["Ga", 0.75, 0.75, 0.2323], ["As", 0.125, 0.375, 0.1936], ["As", 0.375, 0.125, 0.1936], ["As", 0.125, 0.875, 0.1936], ["As", 0.375, 0.625, 0.1936], ["As", 0.625, 0.375, 0.1936], ["As", 0.875, 0.125, 0.1936], ["As", 0.625, 0.875, 0.1936], ["As", 0.875, 0.625, 0.1936], ["Ga", 0.0, 0.25, 0.1549], ["Ga", 0.25, 0.0, 0.1549], ["Ga", 0.0, 0.75, 0.1549], ["Ga", 0.25, 0.5, 0.1549], ["Ga", 0.5, 0.25, 0.1549], ["Ga", 0.75, 0.0, 0.1549], ["Ga", 0.5, 0.75, 0.1549], ["Ga", 0.75, 0.5, 0.1549], ["As", 0.125, 0.125, 0.1161], ["As", 0.375, 0.375, 0.1161], ["As", 0.125, 0.625, 0.1161], ["As", 0.375, 0.875, 0.1161], ["As", 0.625, 0.125, 0.1161], ["As", 0.875, 0.375, 0.1161], ["As", 0.625, 0.625, 0.1161], ["As", 0.875, 0.875, 0.1161], ["Ga", 0.9991, 0.0021, 0.0777], ["Ga", 0.2495, 0.2496, 0.0762], ["Ga", 0.0018, 0.4978, 0.0774], ["Ga", 0.2584, 0.7453, 0.0769], ["Ga", 0.5004, 0.0005, 0.0771], ["Ga", 0.7468, 0.2509, 0.076], ["Ga", 0.5028, 0.4976, 0.0765], ["Ga", 0.7543, 0.7484, 0.0773], ["As", 0.1221, 0.3758, 0.0359], ["As", 0.3917, 0.142, 0.0361], ["As", 0.1249, 0.8679, 0.0387], ["As", 0.3904, 0.6256, 0.0358], ["As", 0.6202, 0.3757, 0.0337], ["As", 0.8871, 0.1397, 0.0366], ["As", 0.6208, 0.8634, 0.0374], ["As", 0.8862, 0.6265, 0.0379], ["Ga", 0.9768, 0.3026, 0.9901], ["Ga", 0.2582, 0.0045, 0.011], ["Ga", 0.0412, 0.7103, 0.9972], ["Ga", 0.2572, 0.501, 0.0004], ["Ga", 0.4728, 0.3067, 0.9852], ["Ga", 0.755, 0.9998, 0.0105], ["Ga", 0.5427, 0.7051, 0.991], ["Ga", 0.7571, 0.5047, 0.9998], ["O", 0.4479, 0.5609, 0.5454], ["O", 0.1488, 0.422, 0.6108], ["O", 0.4394, 0.3096, 0.5219], ["O", 0.3343, 0.01, 0.5082], ["Ba", 0.1752, 0.9388, 0.4617], ["O", 0.9839, 0.7668, 0.9543], ["O", 0.8216, 0.2878, 0.4276], ["O", 0.2914, 0.313, 0.7574], ["Ba", 0.9997, 0.8401, 0.666], ["O", 0.6344, 0.1178, 0.4087], ["O", 0.4487, 0.4703, 0.83], ["O", 0.1918, 0.5302, 0.7149], ["O", 0.3444, 0.3972, 0.9711], ["Sc", 0.2412, 0.8911, 0.7635], ["Ba", 0.278, 0.8104, 0.9221], ["Ba", 0.794, 0.2691, 0.8039], ["Ba", 0.3168, 0.9945, 0.662], ["Ba", 0.7502, 0.5264, 0.4335], ["Ba", 0.0073, 0.9933, 0.9476], ["Ba", 0.458, 0.1402, 0.7595], ["Ba", 0.1637, 0.3371, 0.5481], ["O", 0.8289, 0.9189, 0.7131], ["Ba", 0.9581, 0.9772, 0.8459], ["Sc", 0.004, 0.2514, 0.4374], ["Ba", 0.019, 0.2182, 0.6355], ["O", 0.408, 0.781, 0.6659], ["O", 0.3815, 0.958, 0.8007], ["O", 0.1631, 0.8757, 0.8174], ["Sc", 0.7736, 0.1003, 0.7246], ["O", 0.9067, 0.0903, 0.7678], ["Sc", 0.313, 0.3992, 0.7112], ["Sc", 0.124, 0.5024, 0.6609], ["O", 0.1433, 0.0004, 0.8896], ["Ba", 0.654, 0.6583, 0.5352], ["O", 0.6918, 0.4221, 0.5572], ["Ba", 0.8131, 0.2581, 0.5279], ["O", 0.1569, 0.6085, 0.9765], ["O", 0.6075, 0.0394, 0.7164], ["O", 0.0183, 0.2267, 0.9483], ["Ba", 0.5854, 0.4702, 0.7593], ["O", 0.8596, 0.8362, 0.7994], ["O", 0.9806, 0.0717, 0.4317], ["Ba", 0.6078, 0.1972, 0.6609], ["O", 0.8643, 0.5741, 0.4928], ["O", 0.0139, 0.4553, 0.4266], ["Ba", 0.4475, 0.174, 0.4663], ["O", 0.7086, 0.3756, 0.8762], ["O", 0.5158, 0.0346, 0.6274], ["O", 0.2636, 0.0313, 0.731], ["O", 0.61, 0.1594, 0.8149], ["O", 0.429, 0.3044, 0.6807], ["O", 0.3038, 0.7354, 0.4314], ["O", 0.4739, 0.3477, 0.6096], ["Ba", 0.6136, 0.8372, 0.6199], ["Ba", 0.7894, 0.643, 0.8199], ["O", 0.2622, 0.1913, 0.5994], ["Ba", 0.7549, 0.9675, 0.4548], ["O", 0.1545, 0.6788, 0.6578], ["O", 0.4471, 0.5413, 0.7115], ["O", 0.8304, 0.4653, 0.7553], ["Ba", 0.4231, 0.6959, 0.8136], ["Ba", 0.1128, 0.1851, 0.7337], ["O", 0.4143, 0.9788, 0.8827], ["O", 0.978, 0.2064, 0.5667], ["O", 0.638, 0.7145, 0.868], ["O", 0.6004, 0.0355, 0.5034], ["Ba", 0.3499, 0.6645, 0.6019], ["Sc", 0.9262, 0.9141, 0.757], ["O", 0.2522, 0.0068, 0.9624], ["Sc", 0.0076, 0.4856, 0.4803], ["Ba", 0.7834, 0.523, 0.6182], ["O", 0.3338, 0.7563, 0.7448], ["Ba", 0.5752, 0.8139, 0.7227], ["O", 0.0758, 0.8465, 0.7381], ["Ba", 0.5215, 0.0035, 0.9435], ["Ba", 0.0285, 0.5775, 0.9161], ["O", 0.3754, 0.3687, 0.412], ["Ba", 0.6138, 0.9449, 0.835], ["Ba", 0.5051, 0.2636, 0.8608], ["O", 0.1877, 0.3095, 0.6781], ["Sc", 0.8154, 0.3774, 0.707], ["Sc", 0.4962, 0.7561, 0.4327], ["O", 0.1803, 0.2159, 0.4291], ["O", 0.048, 0.8882, 0.5137], ["O", 0.8558, 0.2032, 0.687], ["O", 0.6611, 0.605, 0.9718], ["O", 0.6053, 0.6881, 0.7786], ["O", 0.502, 0.8467, 0.5618], ["O", 0.5253, 0.236, 0.9437], ["Ba", 0.1181, 0.0261, 0.5643], ["O", 0.3273, 0.5057, 0.6523], ["O", 0.4881, 0.778, 0.9508], ["Ba", 0.2411, 0.4077, 0.8177], ["O", 0.8591, 0.4061, 0.9729], ["Sc", 0.3053, 0.3268, 0.6329], ["O", 0.2782, 0.1897, 0.8494], ["O", 0.677, 0.433, 0.6777], ["O", 0.9503, 0.4665, 0.6755], ["O", 0.5206, 0.5655, 0.4284], ["Ba", 0.7696, 0.8032, 0.9174], ["Ba", 0.9862, 0.707, 0.5415], ["O", 0.2071, 0.6556, 0.8774], ["O", 0.7063, 0.2604, 0.7413], ["Sc", 0.4802, 0.9085, 0.5122], ["Sc", 0.5091, 0.481, 0.66], ["O", 0.9535, 0.7338, 0.8709], ["O", 0.5665, 0.6002, 0.6241], ["O", 0.0994, 0.9926, 0.633], ["O", 0.5067, 0.7554, 0.4849], ["O", 0.8742, 0.8786, 0.4004], ["Sc", 0.2833, 0.0109, 0.8464], ["Ba", 0.4512, 0.1182, 0.5692], ["Sc", 0.3116, 0.6653, 0.6963], ["Ba", 0.5645, 0.5404, 0.8982], ["Ba", 0.2349, 0.1909, 0.9198], ["Ba", 0.7687, 0.2344, 0.924], ["O", 0.8068, 0.7202, 0.5859], ["O", 0.7563, 0.0012, 0.962], ["Sc", 0.5157, 0.4102, 0.5601], ["Sc", 0.1001, 0.7187, 0.8396], ["Ba", 0.0114, 0.6066, 0.7444], ["O", 0.0802, 0.5802, 0.8086], ["Ba", 0.3524, 0.5459, 0.483], ["O", 0.4783, 0.9357, 0.427], ["O", 0.9971, 0.3105, 0.4885], ["O", 0.775, 0.0081, 0.884], ["O", 0.6814, 0.7516, 0.4239], ["O", 0.1362, 0.5398, 0.5109]]}, "structure_after_r2scan": {"lattice_angstrom": [[11.336, 0.0, 0.0], [0.0, 11.336, 0.0], [0.0, 0.0, 36.603]], "sites_fractional": [["Ga", 0.9682, 0.9927, 0.3918], ["Ga", 0.2542, 0.2763, 0.3909], ["Ga", 0.053, 0.5413, 0.3889], ["Ga", 0.216, 0.6946, 0.3928], ["Ga", 0.5188, 0.0134, 0.3868], ["Ga", 0.7311, 0.2255, 0.3912], ["Ga", 0.4653, 0.4778, 0.3912], ["Ga", 0.7619, 0.7774, 0.3831], ["As", 0.1259, 0.3818, 0.3475], ["As", 0.3699, 0.128, 0.3521], ["As", 0.1256, 0.8751, 0.355], ["As", 0.372, 0.6227, 0.3483], ["As", 0.6216, 0.3743, 0.3521], ["As", 0.8719, 0.1282, 0.3477], ["As", 0.6237, 0.8823, 0.3439], ["As", 0.8783, 0.6238, 0.351], ["Ga", 0.0013, 0.2523, 0.3106], ["Ga", 0.2478, 0.9978, 0.3134], ["Ga", 0.0023, 0.7546, 0.3129], ["Ga", 0.2517, 0.5002, 0.309], ["Ga", 0.4975, 0.2486, 0.3123], ["Ga", 0.7532, 0.0035, 0.3084], ["Ga", 0.4982, 0.7482, 0.31], ["Ga", 0.7501, 0.4993, 0.3125], ["As", 0.125, 0.125, 0.271], ["As", 0.375, 0.375, 0.271], ["As", 0.125, 0.625, 0.271], ["As", 0.375, 0.875, 0.271], ["As", 0.625, 0.125, 0.271], ["As", 0.875, 0.375, 0.271], ["As", 0.625, 0.625, 0.271], ["As", 0.875, 0.875, 0.271], ["Ga", 0.0, 0.0, 0.2323], ["Ga", 0.25, 0.25, 0.2323], ["Ga", 0.0, 0.5, 0.2323], ["Ga", 0.25, 0.75, 0.2323], ["Ga", 0.5, 0.0, 0.2323], ["Ga", 0.75, 0.25, 0.2323], ["Ga", 0.5, 0.5, 0.2323], ["Ga", 0.75, 0.75, 0.2323], ["As", 0.125, 0.375, 0.1936], ["As", 0.375, 0.125, 0.1936], ["As", 0.125, 0.875, 0.1936], ["As", 0.375, 0.625, 0.1936], ["As", 0.625, 0.375, 0.1936], ["As", 0.875, 0.125, 0.1936], ["As", 0.625, 0.875, 0.1936], ["As", 0.875, 0.625, 0.1936], ["Ga", 0.0, 0.25, 0.1549], ["Ga", 0.25, 0.0, 0.1549], ["Ga", 0.0, 0.75, 0.1549], ["Ga", 0.25, 0.5, 0.1549], ["Ga", 0.5, 0.25, 0.1549], ["Ga", 0.75, 0.0, 0.1549], ["Ga", 0.5, 0.75, 0.1549], ["Ga", 0.75, 0.5, 0.1549], ["As", 0.125, 0.125, 0.1161], ["As", 0.375, 0.375, 0.1161], ["As", 0.125, 0.625, 0.1161], ["As", 0.375, 0.875, 0.1161], ["As", 0.625, 0.125, 0.1161], ["As", 0.875, 0.375, 0.1161], ["As", 0.625, 0.625, 0.1161], ["As", 0.875, 0.875, 0.1161], ["Ga", 0.9979, 0.0023, 0.0774], ["Ga", 0.2477, 0.2503, 0.0765], ["Ga", 0.9997, 0.499, 0.0775], ["Ga", 0.2572, 0.7463, 0.0772], ["Ga", 0.5007, 0.9992, 0.077], ["Ga", 0.746, 0.2509, 0.0757], ["Ga", 0.5025, 0.4966, 0.0766], ["Ga", 0.7531, 0.7487, 0.0773], ["As", 0.1177, 0.3737, 0.0372], ["As", 0.3874, 0.1409, 0.037], ["As", 0.1214, 0.8661, 0.0396], ["As", 0.3857, 0.6235, 0.0374], ["As", 0.6162, 0.3712, 0.0344], ["As", 0.8826, 0.1364, 0.0363], ["As", 0.6151, 0.8581, 0.0379], ["As", 0.882, 0.626, 0.0384], ["Ga", 0.9716, 0.2985, 0.9915], ["Ga", 0.2531, 0.0028, 0.0114], ["Ga", 0.0366, 0.7118, 0.9979], ["Ga", 0.2518, 0.4998, 0.002], ["Ga", 0.4629, 0.2973, 0.9868], ["Ga", 0.7424, 0.0004, 0.0105], ["Ga", 0.5339, 0.6975, 0.9913], ["Ga", 0.7518, 0.5019, 0.0011], ["O", 0.4274, 0.5564, 0.5451], ["O", 0.1164, 0.4182, 0.6115], ["O", 0.4008, 0.3049, 0.5236], ["O", 0.313, 0.9967, 0.509], ["Ba", 0.1493, 0.9064, 0.4699], ["O", 0.9804, 0.7664, 0.9549], ["O", 0.8136, 0.2848, 0.4292], ["O", 0.2565, 0.3124, 0.7593], ["Ba", 0.946, 0.8278, 0.6627], ["O", 0.6252, 0.117, 0.409], ["O", 0.4291, 0.4639, 0.8333], ["O", 0.1598, 0.5306, 0.7146], ["O", 0.3415, 0.397, 0.9738], ["Sc", 0.2066, 0.8869, 0.7651], ["Ba", 0.2538, 0.7981, 0.9238], ["Ba", 0.7649, 0.2677, 0.807], ["Ba", 0.2748, 0.9913, 0.6635], ["Ba", 0.7425, 0.523, 0.437], ["Ba", 0.987, 0.998, 0.9439], ["Ba", 0.4216, 0.1412, 0.7639], ["Ba", 0.1408, 0.3249, 0.5495], ["O", 0.7863, 0.9199, 0.7136], ["Ba", 0.9563, 0.9803, 0.8411], ["Sc", 0.9945, 0.2474, 0.4397], ["Ba", 0.9812, 0.2222, 0.6371], ["O", 0.3772, 0.7794, 0.6653], ["O", 0.3637, 0.9417, 0.8005], ["O", 0.1549, 0.8526, 0.8222], ["Sc", 0.7389, 0.1052, 0.7264], ["O", 0.8739, 0.0903, 0.7679], ["Sc", 0.2792, 0.3991, 0.713], ["Sc", 0.0912, 0.5009, 0.6613], ["O", 0.136, 0.9922, 0.89], ["Ba", 0.631, 0.6548, 0.5417], ["O", 0.6613, 0.4138, 0.5587], ["Ba", 0.7891, 0.2619, 0.5265], ["O", 0.1503, 0.6065, 0.9787], ["O", 0.5698, 0.0485, 0.7195], ["O", 0.0197, 0.231, 0.9493], ["Ba", 0.5586, 0.4759, 0.7593], ["O", 0.8097, 0.8499, 0.8029], ["O", 0.9799, 0.0666, 0.4361], ["Ba", 0.5717, 0.1977, 0.6625], ["O", 0.8484, 0.5587, 0.4992], ["O", 0.9974, 0.4632, 0.4288], ["Ba", 0.4154, 0.1637, 0.4689], ["O", 0.6874, 0.3655, 0.8762], ["O", 0.4771, 0.029, 0.631], ["O", 0.2314, 0.0299, 0.7344], ["O", 0.5898, 0.1438, 0.8188], ["O", 0.3952, 0.3073, 0.6817], ["O", 0.2975, 0.7273, 0.4345], ["O", 0.4395, 0.3424, 0.6105], ["Ba", 0.5798, 0.8325, 0.6259], ["Ba", 0.7637, 0.6433, 0.8195], ["O", 0.229, 0.1805, 0.6039], ["Ba", 0.7159, 0.9562, 0.4566], ["O", 0.1173, 0.6793, 0.6584], ["O", 0.4133, 0.5416, 0.7125], ["O", 0.7996, 0.4698, 0.7575], ["Ba", 0.3742, 0.6873, 0.8101], ["Ba", 0.0775, 0.1821, 0.7337], ["O", 0.4009, 0.9668, 0.8836], ["O", 0.9435, 0.2024, 0.5683], ["O", 0.6294, 0.7165, 0.8706], ["O", 0.5744, 0.0359, 0.506], ["Ba", 0.3237, 0.6604, 0.6002], ["Sc", 0.8799, 0.9135, 0.758], ["O", 0.2537, 0.0021, 0.9633], ["Sc", 0.9948, 0.4834, 0.4833], ["Ba", 0.7521, 0.5136, 0.622], ["O", 0.294, 0.7555, 0.7432], ["Ba", 0.5253, 0.8252, 0.7255], ["O", 0.0358, 0.8472, 0.7463], ["Ba", 0.4975, 0.9897, 0.9453], ["Ba", 0.0073, 0.561, 0.9206], ["O", 0.371, 0.3661, 0.4119], ["Ba", 0.586, 0.9214, 0.8292], ["Ba", 0.4873, 0.2532, 0.8638], ["O", 0.1541, 0.312, 0.6797], ["Sc", 0.7843, 0.3787, 0.7091], ["Sc", 0.4896, 0.7472, 0.4351], ["O", 0.1702, 0.2262, 0.4294], ["O", 0.0398, 0.8562, 0.5247], ["O", 0.8199, 0.2072, 0.689], ["O", 0.6552, 0.6016, 0.9737], ["O", 0.5669, 0.6995, 0.7815], ["O", 0.4805, 0.839, 0.5649], ["O", 0.5099, 0.2251, 0.9452], ["Ba", 0.0761, 0.0198, 0.5701], ["O", 0.2937, 0.5072, 0.6527], ["O", 0.4666, 0.7636, 0.9523], ["Ba", 0.22, 0.3962, 0.8212], ["O", 0.8554, 0.4039, 0.9748], ["Sc", 0.272, 0.3241, 0.6347], ["O", 0.2649, 0.1749, 0.8481], ["O", 0.6425, 0.4331, 0.681], ["O", 0.917, 0.4632, 0.677], ["O", 0.5127, 0.559, 0.4313], ["Ba", 0.7679, 0.8046, 0.9154], ["Ba", 0.9722, 0.6792, 0.5533], ["O", 0.1827, 0.6323, 0.8821], ["O", 0.6741, 0.2642, 0.7445], ["Sc", 0.4631, 0.9027, 0.5154], ["Sc", 0.4747, 0.4796, 0.6614], ["O", 0.931, 0.7093, 0.8718], ["O", 0.5354, 0.5942, 0.6238], ["O", 0.052, 0.9919, 0.6377], ["O", 0.5153, 0.7595, 0.4869], ["O", 0.8686, 0.8747, 0.4047], ["Sc", 0.2706, 0.9952, 0.8481], ["Ba", 0.418, 0.1117, 0.572], ["Sc", 0.2776, 0.6627, 0.6943], ["Ba", 0.5431, 0.54, 0.8962], ["Ba", 0.2274, 0.1815, 0.9193], ["Ba", 0.7565, 0.2268, 0.9247], ["O", 0.7966, 0.7189, 0.5991], ["O", 0.7282, 0.0072, 0.9628], ["Sc", 0.4864, 0.4032, 0.5613], ["Sc", 0.0818, 0.6995, 0.8435], ["Ba", 0.9892, 0.6064, 0.7463], ["O", 0.0716, 0.5699, 0.8091], ["Ba", 0.3349, 0.5271, 0.4839], ["O", 0.4804, 0.9272, 0.4267], ["O", 0.9874, 0.308, 0.4901], ["O", 0.8272, 0.0202, 0.8921], ["O", 0.6727, 0.7419, 0.423], ["O", 0.1236, 0.5325, 0.5142]]}, "definitions": "The barrier for holes is the channel's valence edge less the insulator's, and that for electrons is the insulator's conduction edge less the channel's. By our own rule, the glass's valence edge passes over one filled level for every 20 anions, which in oxides usually puts it 0.2 to 0.7 eV under the highest, and with nitrogen can put it further. Its conduction edge passes over up to as many empty levels that are spread over fewer than ten atoms.", "run_times": ["r²SCAN and HSE06 on the channel's crystal in our DFT code (8 atoms): 46 s on 16 vCPUs (Intel Xeon).", "melt, quench and vibrations of the glass with PET-MAD, 6 runs (99 atoms): 1,649 to 1,700 s each on 4 vCPUs (AMD EPYC).", "r²SCAN relaxation of the glass in our DFT code, 6 runs (99 atoms): 242 to 866 s each on 16 vCPUs (AMD EPYC).", "levels of the glass in our DFT code, once with HSE06 and twice with dielectric-dependent PBE0, 6 runs (99 atoms): 362 to 1,234 s each on 16 vCPUs (AMD EPYC, Intel Xeon).", "melt and quench of the insulator on the channel with PET-MAD, 10 runs (216 atoms): 477 to 1,431 s each on 16 vCPUs (AMD EPYC, Intel Xeon).", "r²SCAN relaxation of the stack in our DFT code, 10 runs (216 atoms): 334 to 877 s each on 16 vCPUs (AMD EPYC, Intel Xeon)."]}